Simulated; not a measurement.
{"formula": "KNaTe", "space_group": "Pnma", "property": "dielectric response", "method": {"name": "r²SCAN perturbation theory for the field, and r²SCAN+rVV10 finite displacements for the vibrations, at 0 K", "program": "dft", "known_error": "In our tests against measurements, in r²SCAN, electronic permittivities of main-group and closed-shell compounds were typically 4% too high (65 crystals), and static ones under 20 were 4% off (85, mostly measured at room temperature)."}, "notes": ["The indices and the reflectance, at normal incidence, hold well below the gap and above the vibrations, and the polarisability is by Clausius and Mossotti's relation. A single permittivity is a mean over directions, and the single index and the reflectance follow from the mean electronic permittivity. The principal indices are listed lowest first, and the birefringence is their spread.", "Tensors have x along a and y in the plane of a and b, and a Born tensor is that of the atom at its site's listed position, with a row for each direction of the field.", "The listed frequencies are harmonic, at Γ and transverse, with each degenerate set given once. Stability away from Γ wasn't calculated.", "The values leave out spin–orbit coupling.", "The remaining notes are on the crystal's structure and ground state.", "The gap in r²SCAN+rVV10 is typically 20 to 30% too narrow, by our tests.", "With spin–orbit coupling a gap in r²SCAN+rVV10 is usually too narrow, so it needn't be nearer the real one than the gap without."], "values": {"static_permittivity": 7.71, "electronic_permittivity": 4.0, "ionic_permittivity": 3.71, "refractive_index": 2.0, "principal_refractive_indices": [1.997, 1.998, 2.007], "birefringence": 0.01, "reflectance_below_the_gap": 0.111, "electronic_polarisability_Å3_per_formula_unit": 11.9, "static_permittivity_tensor": [[7.71, 0, 0], [0, 7.38, 0], [0, 0, 8.05]], "electronic_permittivity_tensor": [[3.99, 0, 0], [0, 3.99, 0], [0, 0, 4.03]], "born_charges_e": [{"site": "K", "mean": 1.08, "tensor": [[1.1, 0, -0.01], [0, 1.09, 0], [0.03, 0, 1.06]]}, {"site": "Na", "mean": 0.97, "tensor": [[0.93, 0, 0.07], [0, 0.98, 0], [0.03, 0, 1.01]]}, {"site": "Te", "mean": -2.06, "tensor": [[-2.03, 0, -0.08], [0, -2.07, 0], [-0.13, 0, -2.07]]}], "infrared_active_frequencies_cm-1": [63, 75, 95, 97, 106, 107, 117, 139, 159, 163, 173, 178], "permittivity_that_each_adds": [0.03, 0.0, 0.04, 0.95, 0.83, 0.88, 0.11, 0.31, 0.09, 0.3, 0.16, 0.01], "other_optical_frequencies_cm-1": [46, 58, 61, 66, 71, 79, 90, 93, 96, 97, 101, 101, 106, 116, 143, 153, 161, 164, 170, 172, 180], "highest_polar_longitudinal_frequency_cm-1": 191}, "structure": {"cell": {"a": 8.497, "b": 5.112, "c": 9.17}, "sites": [["K", "4c", 0.0104, 0.25, 0.1895], ["Na", "4c", 0.1479, 0.25, 0.5753], ["Te", "4c", 0.2773, 0.25, 0.8959]], "relaxed_in": "r²SCAN+rVV10", "starting_structure": "a measured one from the Crystallography Open Database"}, "ground_state": {"method": "r²SCAN+rVV10", "program": "dft", "energy_above_hull_meV_per_atom": 0, "magnetic_order": "none"}, "notes_on_the_results": {"notes": ["Of the 3.71 that the ions add to the mean permittivity, 0.95 comes from the vibration at 97 cm⁻¹ (kinetic energy 73% K and 22% Te), 0.88 from that at 107 cm⁻¹ (66% K and 32% Te) and 0.83 from that at 106 cm⁻¹ (77% K and 23% Te). The polar vibrations' mean frequency, weighted by what each adds and taken over inverse squares, is 111 cm⁻¹.", "The lowest optical vibration's kinetic energy is 81% Te and 13% K, and the highest one's 82% Na and 16% K.", "The structure's symmetry forbids piezoelectricity.", "The remaining notes are on the crystal's structure and ground state.", "An estimate puts this formula's other structure higher. It rests on a stored DFT result in the DFT code's r²SCAN, shifted by a fit to the scale of the DFT code's r²SCAN+rVV10. Only the shift depends on a structure that a learned potential relaxed."]}, "run_times": {"this_property": ["r²SCAN+rVV10 finite-difference Γ-point phonons with their ground state (12 atoms, 54 k-points): 68 s on 16 vCPUs (AMD EPYC).", "r²SCAN DFPT permittivity and Born charges with their ground state (12 atoms, 54 k-points, further k-points of its own for the field's response): 31 s on 16 vCPUs (AMD EPYC).", "Together these used 26 vCPU-minutes."]}}